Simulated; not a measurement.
{"formula": "KLaPaS4", "space_group": "Imma", "property": "effective masses", "method": {"name": "r²SCAN+rVV10 without spin–orbit coupling or phonons, as the bare bands' conductivity masses, averaged over each edge's carriers at 300 K", "program": "The DFT code and BoltzTraP2 26.3.1", "known_error": "We have no test on magnets or on bands as narrow as its holes', whose masses depend strongly on the functional, and whose real carriers often hop as small polarons."}, "notes": ["A carrier's mass is the harmonic mean over directions.", "The distance to the next band is the least at one k-point, among the states within 0.1 eV of the edge.", "A density-of-states mass is that of one band with both spins which would hold as many carriers.", "The moments are held in their order, which a real crystal may have lost at 300 K. Another order, even of nearly the same energy, can halve or double a heavy mass.", "Values are capped at 50 mₑ. A heavier mass is only rough, and the interpolation's noise can make it far too light.", "In reality an actinide's 5f bands are much changed by spin–orbit coupling and by correlation, which are left out, so the figures for any edge that is made of them are only a rough guide.", "The remaining notes are on the crystal's structure and ground state.", "Few compounds of Pa have been made, so a missing competing phase is likelier than usual.", "A partly filled 5f shell has several states in r²SCAN, and a calculation can end in one that is up to 0.1 eV per atom above the lowest, with another gap and another ranking of the magnetic orders.", "r²SCAN puts the filled 5f levels of protactinium too high and the empty ones too low, so the real gap may be much wider than r²SCAN's.", "The ground state's two gaps alone don't show whether spin–orbit coupling has inverted the bands.", "With spin–orbit coupling a gap in r²SCAN+rVV10 is usually too narrow, unless the bands are inverted, so it needn't be nearer the real one than the gap without.", "r²SCAN+rVV10 can choose the wrong magnetic order, or give one to a crystal that really has none."], "caution": "Some of these results are doubtful; see the notes after them.", "structure": {"cell": {"a": 8.403, "b": 8.687, "c": 12.149}, "sites": [["K", "4e", 0, 0.25, 0.6268], ["La", "4a", 0, 0, 0], ["Pa", "4c", 0.25, 0.25, 0.25], ["S", "8h", 0, 0.0429, 0.2386], ["S", "8i", 0.223, 0.25, 0.0266]], "relaxed_in": "r²SCAN+rVV10", "starting_structure": "a calculated one from the Alexandria database"}, "values": {"electron_mass_mₑ": 1.7, "electron_masses_by_direction_mₑ": {"along b": 0.97, "along c": 2.5, "along a": 3.1}, "electron_density_of_states_mass_mₑ": 1.2, "effective_density_of_conduction_states_at_300_K_per_cm3": 3.1e+19, "conduction_bottom_at": "Γ", "distance_to_the_next_conduction_band_of_its_spin_eV": 0.0, "distance_to_the_conduction_bottom_of_the_other_spin_eV": 0.16, "hole_mass_mₑ": 25, "hole_masses_by_direction_mₑ": {"along a": 10, "along b": "over 50", "along c": "over 50"}, "hole_density_of_states_mass_mₑ": 7.4, "effective_density_of_valence_states_at_300_K_per_cm3": 5.1e+20, "valence_top_at": "Γ", "distance_to_the_next_valence_band_of_its_spin_eV": 0.0, "distance_to_the_valence_top_of_the_other_spin_eV": 2.21}, "ground_state": {"method": "r²SCAN+rVV10", "program": "dft", "energy_above_hull_meV_per_atom": 123, "magnetic_order": "ferromagnetic", "kind_of_order_is_decided_in_this_method": false}, "notes_on_the_results": {"notes": ["Holes, whose edge lies at Γ: 10.5 mₑ along a, 78 along b and 92 along c, with a harmonic mean of 25.2. Their density-of-states mass, that of one band with both spins which would hold as many carriers as all their valleys do, is 7.41 mₑ. At the edge's own wavevector, the next band of its spin lies 0.13 eV lower. Among the states within 0.1 eV of the edge, that vertical distance falls to zero. The other spin's edge lies about 2.21 eV lower.", "The gap of these bands, 0.50 eV, is well under HSE06's, 1.80, so their edges may be other states than the real ones, or have other shapes.", "The remaining notes are on the crystal's structure and ground state.", "The ground state's moments on protactinium are the spins alone, without the orbital moments that spin–orbit coupling brings. The real moments on protactinium, and their order, may be quite different, or they may vanish.", "The magnetic order is undecided, since the lowest states are too close to rank with confidence.", "The gap depends on the order: in r²SCAN+rVV10 and on the same k-points, another state, with opposed spins and no net moment, has a gap that is 0.08 eV wider."]}, "run_times": {"this_property": ["r²SCAN+rVV10 single point with band energies, 5 runs (14 atoms, 128 k-points, spin-polarised): from 40 s (bands at 134 k-points) to 1.7 min (bands at 320 k-points) on 16 vCPUs (Intel Xeon), summing to 6.1 min.", "BoltzTraP2, band interpolation and Boltzmann transport (14 atoms, 9 bands, 279 irreducible k-points): 4 s on 4 vCPUs (AMD EPYC).", "Together these used 98 vCPU-minutes."]}}